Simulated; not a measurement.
{"formula": "CrSi", "space_group": "P2_13", "property": "relaxed structure and ground state", "method": {"name": "r²SCAN", "program": "dft", "in_general": "The crystal is relaxed with density functional theory in a plane-wave PAW code, using r²SCAN, a meta-GGA functional, with spin. DFT starts from a learned potential's guess (PET-MAD or PET-OMat) where that lies near the starting structure, and from the starting structure too where the guess goes far. A few collinear magnetic orders are tried wherever a moment survives, and the relaxation keeps the starting symmetry unless such an order lowers it. All this is at 0 K, for perfectly ordered crystals, without zero-point energy, spin–orbit coupling, a Hubbard U or long-range dispersion forces.", "caveats": ["In our tests r²SCAN made most magnetic metals' net moments too large, a few by over half. A weak moment can be several times too large, and even a large one may not be real.", "r²SCAN puts the magnetic metals Cr, Fe and Co too low in energy beside many of their compounds, so one that has been made can seem unstable, most of all where that element is among its competing phases. In our tests, the formation energies of CoSb, Co₂P, Zr₂Co, HfCo₂, FeGe, FeSi and Cr₃Si lay about 0.1 to 0.2 eV per atom above measured ones, but those of Pt's alloys with Cr or Fe (CrPt₃, FePt, FePt₃ and Fe₃Pt) lay about as far below."]}, "notes": ["r²SCAN puts the magnetic metals Cr, Fe and Co too low in energy beside many of their compounds, so one that has been made can seem unstable, most of all where that element is among its competing phases. In our tests, the formation energies of CoSb, Co₂P, Zr₂Co, HfCo₂, FeGe, FeSi and Cr₃Si lay about 0.1 to 0.2 eV per atom above measured ones, but those of Pt's alloys with Cr or Fe (CrPt₃, FePt, FePt₃ and Fe₃Pt) lay about as far below.", "In our tests r²SCAN made most magnetic metals' net moments too large, a few by over half. A weak moment can be several times too large, and even a large one may not be real."], "values": {"volume_Å3_per_atom": 12.33, "density_g_per_cm3": 5.39, "formation_energy_eV_per_atom": -0.168, "cohesive_energy_eV_per_atom": 4.25, "band_gap_eV": 0.0, "magnetic_order": "ferrimagnetic", "net_spin_moment_μB_per_formula_unit": 0.6, "largest_atomic_spin_moment_μB": 2.04}, "structure": {"cell": {"a": 4.621}, "sites": [["Cr", "4a", 0.1114, 0.1114, 0.1114], ["Si", "4a", 0.4039, 0.4039, 0.4039]], "relaxed_in": "r²SCAN", "starting_structure": "a measured one from the Crystallography Open Database", "before_relaxation": {"space_group": "P2_13", "cell": {"a": 4.62}, "sites": [["Cr", "4a", 0.114, 0.114, 0.114], ["Si", "4a", 0.404, 0.404, 0.404]]}}, "measured": ["Measured at an unlisted temperature: a = 4.620 Å (Arkiv foer Kemi, Mineralogi och Geologi, A 11, 1, 1934; COD 1010034). Cells that old were often given in kX units, and so may be 0.2% too short. The relaxed volume is 0.1% larger. In the measured cell, the relaxed fractional coordinates put every atom within 0.03 Å of its measured place."], "notes_on_the_results": {"notes": ["Relaxed CrSi: space group P2_13, 8 atoms in the primitive cell, 12.33 Å³ per atom, 5.39 g/cm³", "Neighbours: Cr has 7 Si (1 at 2.34, 3 at 2.44 and 3 at 2.57 Å) and 6 Cr at 2.84 Å. Si has 7 Cr (1 at 2.34, 3 at 2.44 and 3 at 2.57 Å). The shortest Si–Si distance is 2.85 Å.", "Formation energy: −0.168 eV per atom, from antiferromagnetic bcc Cr (space group Im-3m) and Si (space group Fd-3m).", "Cohesive energy: 4.25 eV per atom, from free atoms. The elements' own are Cr 3.49, Si 4.67. The calculated values leave out spin–orbit coupling.", "Magnetism: undecided, since the lowest states are too close to rank with confidence. One has opposed spins and no net moment, and the results here are for another, which is ferrimagnetic, with a net moment of 0.60 μB per formula unit (μ₀M = 0.282 T). Spins are opposed in half of the Cr–Cr pairs at 2.84 Å. The moments within atomic spheres, whose radii are about 0.4 of each atom's shortest bond and so grow with it, are Cr 1.47 and −2.04; Si −0.04 μB.", "This is the lowest state found from 16 collinear starts. On the structure relaxed from parallel spins, rougher runs with fewer k-points give the states these energies in meV per Cr, by the share of Cr–Cr pairs that are opposed: this order (half at 2.82 Å and none at 4.59 Å), −4.6; 1/3 at 2.82 Å and 1/3 at 4.59 Å, −4.3; half at 2.82 Å and all at 4.59 Å, −0.5; parallel (1.2 μB on Cr), 0. With each relaxed and with the full k-points, this state lies 21 meV per Cr below parallel spins. The list leaves out further states, from +3.7 up.", "This order strains the crystal by up to 0.7% and shifts atoms by up to 0.05 Å, which is averaged out in the structure above.", "Band gap (r²SCAN): none, so it is a metal. The density of states at the Fermi level, averaged over about 0.1 eV, is 0.39 per eV per atom. Its spin polarisation is 6%, in favour of the minority spin."], "on_the_method": {"caveats": ["Its ground state is ferrimagnetic by opposed spins, unequal in size or number, on sites that are all alike in the starting structure."]}}, "run_times": {"this_calculation": ["r²SCAN single point, 20 runs: from 6 s (8 atoms, 5×5×5 k-mesh, spin-polarised) to 39 s (16 atoms, 216 k-points, spin-polarised, light settings) on 4 vCPUs, summing to 7.3 min.", "r²SCAN single point, 2 runs (spin-polarised): 19 s (16 atoms, 448 k-points) and 21 s (8 atoms, 1,024 k-points) on 16 vCPUs (Intel Xeon).", "r²SCAN single point, 2 runs (16 atoms, 512 k-points, spin-polarised): 4 s each on one H100 GPU.", "r²SCAN relaxation, 4 runs (spin-polarised): from 21 s to 83 s (both of those: 8 atoms, 432 k-points, 6 steps) on 4 vCPUs, summing to 3.6 min.", "r²SCAN relaxation (16 atoms, 196 k-points, spin-polarised, 7 steps): 5 s on one H100 GPU.", "r²SCAN relaxation, 3 runs (spin-polarised): from 34 s (8 atoms, 432 k-points, 7 steps) to 1.8 min (16 atoms, 196 k-points, 7 steps) on 16 vCPUs, summing to 3.0 min.", "r²SCAN single point with band energies (8 atoms, 1,024 k-points, bands at 342 k-points, spin-polarised): 56 s on 4 vCPUs (AMD EPYC 9R45).", "Together these used 1.8 vCPU-hours and 13 s of an H100."]}}